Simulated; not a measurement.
{"formula": "FeCo2", "space_group": "I4/mmm", "property": "relaxed structure and formation energy", "method": {"name": "r²SCAN", "program": "dft", "known_error": "On magnetic metals in our tests, it missed measured formation enthalpies by 0.08 eV per atom and volumes by 2% on average. Its competing phases and elements may have used any of our builds. Put on one zero, their energies agreed within 0.13 meV per atom in nine of ten, but about one magnetic run in fifty ended in another state."}, "notes": ["A learned potential took the relaxation's first steps, and DFT finished it. No distortion of lower symmetry was looked for, except any that an order of spins or orbitals brings, so the crystal may be unstable against one.", "The hull is built from a list of measured and predicted phases of these elements, in the same method. Most of those were relaxed by a learned potential and then loosely by DFT, which in a few left the potential's cell as it was.", "In our tests the cohesive energies of 22 transition metals missed by 0.4 eV per atom on average, and a compound carries its elements' errors in proportion.", "The states at the Fermi level are averaged over about 0.1 eV.", "The formation energy is relative to ferromagnetic bcc Fe and ferromagnetic fcc Co (lower in r²SCAN than its usual form).", "r²SCAN puts the magnetic metals Cr, Fe and Co too low in energy beside many of their compounds, so one that has been made can seem unstable, most of all where that element is among its competing phases. In our tests, the formation energies of CoSb, Co₂P, Zr₂Co, HfCo₂, FeGe, FeSi and Cr₃Si lay about 0.1 to 0.2 eV per atom above measured ones, but those of Pt's alloys with Cr or Fe (CrPt₃, FePt, FePt₃ and Fe₃Pt) lay about as far below.", "r²SCAN can give a metal moments that are too large, or that the real one lacks, and can choose the wrong order."], "values": {"formation_energy_eV_per_atom": 0.0, "energy_above_hull_meV_per_atom": 147, "cohesive_energy_eV_per_atom": 4.71, "band_gap_eV": 0.0, "states_at_fermi_level_per_eV_per_atom": 0.68, "unenhanced_sommerfeld_coefficient_mJ_per_K2_per_mol_of_atoms": 1.6, "density_g_per_cm3": 8.65, "volume_Å3_per_atom": 11.12, "magnetic_order": "ferromagnetic", "kind_of_order_is_decided_in_this_method": true, "net_moment_μB_per_formula_unit": 6.3, "dimensions_of_bonding": 3, "is_polar": false, "nearest_neighbours_Å": {"Co–Co": 2.42, "Fe–Fe": 2.5}, "neighbours": {"Fe": "4 Fe at 2.50 Å and 8 Co at 2.55 Å [cuboctahedron]", "Co": "8 Co (4 at 2.42 and 4 at 2.50 Å) and 4 Fe at 2.55 Å [cuboctahedron]"}, "lowest_mixture_of_other_formulas": [{"formula": "Fe3Co4", "space_group": "I4/mmm", "share_of_atoms": 0.778, "formation_energy_eV_per_atom": -0.189, "structure_is_from": "Alexandria"}, {"formula": "Co", "share_of_atoms": 0.222}], "energy_above_that_mixture_meV_per_atom": 147}, "structure": {"cell": {"a": 2.504, "c": 10.635}, "sites": [["Fe", "2a", 0, 0, 0], ["Co", "4e", 0, 0, 0.3277]], "relaxed_in": "r²SCAN", "before_relaxation": {"source": "a calculated one from the Alexandria database", "space_group": "I4/mmm", "cell": {"a": 2.501, "c": 10.754}, "sites": [["Fe", "2a", 0, 0, 0], ["Co", "4e", 0, 0, 0.3279]]}}, "notes_on_the_results": {"notes": ["Another structure of this formula, one from Alexandria in space group P4/mmm, lies 135 meV per atom below the crystal. That structure has a formation energy of −0.135 eV per atom and 11.3 Å³ per atom, and is listed with 6 atoms in its primitive cell. On its own mesh of k-points, that structure's gap is zero in r²SCAN."]}, "run_times": {"relaxation_and_ground_state": ["The learned potential PET-OMat, first guess at the structure, which DFT may not use (3 atoms): 7 s on 4 vCPUs (Intel Xeon).", "r²SCAN single point, 15 runs: from 4 s (3 atoms, 1,024 k-points, spin-polarised, light settings) to 35 s (12 atoms, 288 k-points, spin-polarised, light settings) on 4 vCPUs, summing to 3.6 min.", "r²SCAN single point, 2 runs (spin-polarised): 8 s (6 atoms, 1,280 k-points) and 11 s (12 atoms, 648 k-points) on 16 vCPUs (AMD EPYC).", "r²SCAN relaxation (3 atoms, 1,125 k-points, spin-polarised, 9 steps): 26 s on 4 vCPUs (Intel Xeon).", "r²SCAN relaxation, 8 runs (spin-polarised): from 5 s (6 atoms, 576 k-points, 2 steps) to 31 s (12 atoms, 288 k-points, 18 steps) on 16 vCPUs (AMD EPYC), summing to 1.9 min.", "r²SCAN single point with band energies (3 atoms, 6,561 k-points, bands at 544 k-points, spin-polarised): 8 s on 16 vCPUs (AMD EPYC).", "Together these used 54 vCPU-minutes."]}}